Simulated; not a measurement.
{"formula": "CoSn6Sb", "space_group": "C2/m", "property": "Mössbauer parameters", "of": {"nucleus": "119Sn"}, "method": {"name": "r²SCAN", "program": "dft", "known_error": "In our tests its isomer shifts missed 27 measured ones by 0.12 mm/s on average, and its splittings were typically a quarter off, and too large for tin(II)."}, "notes": ["The parameters are for atoms at rest. Velocities are for the γ ray of 23.87 keV. The splitting has the sign of eQVzz, for the excited level's tabulated quadrupole moment Q of −132 mb (Stone, IAEA, INDC(NDS)-0833, 2021). A site's number counts its element's sites in the structure's order.", "The isomer shift is against CaSnO₃ or SnO₂, from the density at the nucleus by a straight line that is fitted to the measured shifts of 27 sites. How well it ranks similar crystals hasn't been tested.", "Spin–orbit coupling is left out, which can move the gradients at and beside Sn and Sb. In our tests it moved some heavy elements' by next to nothing, and Bi's in Bi₂Se₃ by over half.", "Where the asymmetry is near 1, the signs and Vzz's axis say little.", "The remaining notes are on the crystal's structure and ground state.", "r²SCAN puts the magnetic metals Cr, Fe and Co too low in energy beside many of their compounds, so one that has been made can seem unstable, most of all where that element is among its competing phases. r²SCAN puts grey tin, the reference for Sn, about 0.1 eV per atom too far below white tin, the metal (against the real difference in Mehl et al., arXiv:2010.07168). So a metal's formation energy can be about 0.1 eV too high for each Sn atom, as our fit to measured intermetallics also finds, with a wide scatter. That changes its energy above the hull only where elemental Sn is a competing phase."], "values": {"sites": {"Sn1": {"isomer_shift_mm_per_s": 2.69, "quadrupole_splitting_mm_per_s": 1.68, "Vzz_1e21_V_per_m2": -19.4, "asymmetry": 0.53, "Vzz_axis": "along a"}, "Sn2": {"isomer_shift_mm_per_s": 2.28, "quadrupole_splitting_mm_per_s": -2.33, "Vzz_1e21_V_per_m2": 25.0, "asymmetry": 0.89, "Vzz_axis": "at 88° to its shortest bond (to Co)"}, "Sn3": {"isomer_shift_mm_per_s": 2.39, "quadrupole_splitting_mm_per_s": 1.9, "Vzz_1e21_V_per_m2": -20.4, "asymmetry": 0.9, "Vzz_axis": "at 13° to its shortest bond (to Co)"}, "Sn4": {"isomer_shift_mm_per_s": 2.33, "quadrupole_splitting_mm_per_s": 1.85, "Vzz_1e21_V_per_m2": -19.7, "asymmetry": 0.91, "Vzz_axis": "at 15° to its shortest bond (to Co)"}}, "mean_isomer_shift_mm_per_s": 2.4}, "structure": {"cell": {"a": 13.833, "b": 9.423, "c": 9.63, "beta": 134.6}, "sites": [["Co", "4e", 0.25, 0.25, 0], ["Sn", "4i", 0.1085, 0, 0.2378], ["Sn", "4i", 0.2028, 0, 0.043], ["Sn", "8j", 0.0346, 0.3418, 0.8848], ["Sn", "8j", 0.1447, 0.1588, 0.6762], ["Sb", "4f", 0.25, 0.25, 0.5]], "relaxed_in": "r²SCAN", "starting_structure": "a calculated one from the Alexandria database"}, "ground_state": {"method": "r²SCAN", "program": "dft", "energy_above_hull_meV_per_atom": 158, "magnetic_order": "none"}, "notes_on_the_results": {"notes": ["By Löwdin's projections, Sn2's valence shell holds 1.55 s and 2.51 p electrons, of which the p orbital along the axis of Vzz holds 0.69 electrons, and the two across it 0.91 each on average; Sn3's valence shell holds 1.56 s and 2.45 p electrons, of which the p orbital along the axis of Vzz holds 0.93 electrons, and the two across it 0.76 each on average; Sn4's valence shell holds 1.54 s and 2.48 p electrons, of which the p orbital along the axis of Vzz holds 0.93 electrons, and the two across it 0.77 each on average. These counts move charge from anions to cations, so they compare only between sites with like neighbours, and to about 0.03 electron. In our tests such counts followed large changes of a gradient, but not always those of about 10%. In a few test crystals an s electron was worth about +3.6 mm/s of shift, and a p electron −0.4."]}, "run_times": {"this_property": ["r²SCAN single point with electric field gradients, 2 runs (16 atoms): 21 s (6×6×6 k-mesh) and 48 s (500 k-points) on 16 vCPUs (Intel Xeon).", "r²SCAN single point (16 atoms, 6×6×6 k-mesh): 56 s on 16 vCPUs (Intel Xeon).", "Together these used 33 vCPU-minutes."]}}